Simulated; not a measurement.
{"material": "Zn0.67Mg0.33O with Ti on 4.17% of the cation sites and compensating vacancies on 4.17% of the cation sites, stress-free", "wanted": "its permittivity, stiffness and piezoelectric constants", "series": ["Zn0.67Mg0.33O with 2 X on cation sites and 2 cation vacancies, in a cell of 48 formula units, stress-free: the element X changes", "Zn0.67Mg0.33O with n Ti on cation sites and n cation vacancies, in a cell of 48 formula units, stress-free: the number n changes"], "method": "Plane-wave PAW DFT in our DFT code, at 0 K, in a neutral periodic cell of 48 formula units, Zn28Mg16Ti2O48, with a smooth cutoff centred at 570 eV (510 in HSE06). Structures were searched with the learned potential PET-MAD, and relaxed on the forces of r²SCAN+rVV10. The cations are in one fixed quasi-random arrangement. Vacancies and guest anions are on the lowest sites that a search of the stress-free phase found. The cell's a and c are relaxed, and it keeps its hexagonal shape. Values in r²SCAN, PBEsol, LDA and HSE06 are each relaxed again in that functional, on its own lattice. Gaps are between the last filled and the first empty level on four k-points that include Γ, after a search for lower electronic states. Optical permittivities and Born charges are by perturbation theory, on k-points that our DFT code refines. The ions' harmonic response, the stiffness and the Berry phases are by finite differences on a shifted 2×2×2 k-mesh, and in HSE06 on those four points.", "definitions": "Permittivities are relative and at fixed strain, stiffnesses are at fixed field, and piezoelectric constants are the proper ones. All are those of one domain, with no part from moving walls, hopping defects or a change of phase. Axis 3 is c, from a cation to the anion that it bonds along c, and the tensors are averaged about it. d33f = e33/C33 and e31f = e31 − e33·C13/C33 are a clamped film's, kt² = e33²/(e33² + ε₀·ε33·C33), and the sound speed is the longitudinal one at open circuit. The effective polar frequency is that at which one vibration with all the Born charges' strength would give the ions' part of the permittivity. The shifts are means along axis 3, for a field or a strain along it, and linearity is tested only there. Coordinations are Hoppe's effective ones.", "known_errors": ["Mean errors of r²SCAN+rVV10 against measurements at room temperature, with marks that were set beforehand: undoped wurtzites' stiffness, 5% on 15 values (mark 10%); undoped wurtzites' piezoelectric constants, 17% on 6 values (mark 20%); undoped wurtzites' static permittivity, 8% on 5 values (mark 15%); d33 in wurtzite alloys other than AlScN, 57% on 4 values (mark 30%), which misses; their gain in d33, 37% on 6 changes with doping (mark 50%); wurtzites' optical permittivity, 12% on 11 values (mark 10%) and 37% on 5 changes with doping (mark 50%), which misses.", "For ZnO and its alloys alone, the sizes were off by these amounts: static permittivity +12 to +18% (2 values); constants e +9 to +43% (3 values); constants d +71 to +122% (2 values); stiffness −19 to +14% (5 values); optical permittivity +13 to +20% (7 values).", "Most alloys' measured values are films' or resonators', and laboratories differ by up to about half, so that error may not all be the method's. Strained films, GaN's piezoelectric constants and hosts other than AlN, GaN and ZnO weren't checked against measurements.", "Against denser k-meshes, in three alloys, the semilocal permittivities, stiffnesses and e33 moved by 0.2% at most, and the shears' e by under 2%.", "In 8 polar cells VASP, along our DFT code's patterns of shifts, differed on average by 12.6% in the ions' part of ε33, 1.2% in e33 and 0.3% in C33.", "In 12 nitride alloys, the standard deviation between two or three quasi-random arrangements was 0 to 8% in e33, 1 to 12% in d33f and 0 to 5% in ε33."], "doubts": ["Some of these results are doubtful; see the notes after them."], "phases": {"wurtzite": {"static_permittivity_33": {"r²SCAN+rVV10": 14.41, "LDA": 14.45}, "static_permittivity_11": {"r²SCAN+rVV10": 7.45, "LDA": 7.72}, "optical_permittivity_33": {"r²SCAN+rVV10": 3.74, "LDA": 4.09}, "optical_permittivity_11": {"r²SCAN+rVV10": 3.62, "LDA": 3.93}, "e33_C_per_m2": {"LDA": 2.03}, "e31_C_per_m2": {"LDA": -0.4}, "e15_C_per_m2": {"LDA": -0.43}, "d33_pm_per_V": {"LDA": 38.1}, "d31_pm_per_V": {"LDA": -13.7}, "d15_pm_per_V": {"LDA": -10.1}, "d33f_pm_per_V": {"LDA": 16.18}, "e31f_C_per_m2": {"LDA": -2.02}, "thickness_coupling_kt2_percent": {"LDA": 20.4}, "C33_GPa": {"LDA": 126}, "C11_GPa": {"LDA": 190}, "C12_GPa": {"LDA": 118}, "C13_GPa": {"LDA": 100}, "C44_GPa": {"LDA": 43}, "sound_speed_along_c_km_per_s": {"LDA": 5.77}, "gap_eV": {"r²SCAN+rVV10": 2.13, "LDA": 1.71}, "lattice_constants_A": {"r²SCAN+rVV10": [3.279, 4.974], "LDA": [3.244, 4.938]}, "no_value": {"r²SCAN+rVV10": "It's unstable against some strain, so nothing that rests on its stiffness is given.", "r²SCAN": "It had 1 of its 24 columns turn over. It ended with a mean buckling of 0.48 Å, 0 columns flat, and its atoms 0.06 Å rms sideways from their sites.", "PBEsol": "It had 1 of its 24 columns turn over. It ended with a mean buckling of 0.49 Å, 0 columns flat, and its atoms 0.06 Å rms sideways from their sites.", "HSE06": "It had 1 of its 24 columns turn over. It ended with a mean buckling of 0.49 Å, 0 columns flat, and its atoms 0.07 Å rms sideways from their sites."}, "what_explains_them_in_r²SCAN+rVV10": {"c_over_a": 1.517, "mean_u": 0.4084, "least_and_most_buckling_of_a_column_A": [-0.09, 0.52], "volume_per_cation_site_A3": 23.15, "density_g_per_cm3": 4.607, "by_element": {"Zn": {"coordination": 4.0, "bond_A": 1.968, "bader_charge_e": 1.28, "born_charge_11_33_e": [2.01, 2.07], "shift_against_O_pm_per_MV_per_cm": 0.5}, "Mg": {"coordination": 4.0, "bond_A": 1.967, "bader_charge_e": 1.74, "born_charge_11_33_e": [1.9, 2.04], "shift_against_O_pm_per_MV_per_cm": 1.07}, "Ti": {"coordination": 4.3, "bond_A": 1.889, "bader_charge_e": 2.27, "born_charge_11_33_e": [3.66, 4.54], "shift_against_O_pm_per_MV_per_cm": 1.07}, "O": {"coordination": 3.8, "bond_A": 1.962, "bader_charge_e": -1.42, "born_charge_11_33_e": [-1.96, -2.07]}}, "largest_shear_stress_that_the_held_shape_leaves_GPa": 0.4, "vacancies'_and_guest_anions'_sites": [{"what": "cation vacancy", "bonded_sites": ["O", "O", "O", "O"], "nearest_dopant_A": 3.1, "nearest_vacancy_A": 3.1}, {"what": "cation vacancy", "bonded_sites": ["O", "O", "O", "O"], "nearest_dopant_A": 3.3, "nearest_vacancy_A": 3.1}], "effective_polar_frequency_11_33_per_cm": [440, 279], "ions'_part_of_the_permittivity_33": {"linear": 10.67, "between fields of ±1 MV/cm": 12.29}}}}, "changes": {"from": "ZnO with Mg on 33.3% of the cation sites, stress-free", "the wurtzite phase's static permittivity along c": {"r²SCAN+rVV10": 6.19, "LDA": 5.96, "methods_agree_on_the_sign": "yes"}, "the wurtzite phase's e33, in C/m²": {"LDA": 0.58, "methods_agree_on_the_sign": "only one method"}, "the wurtzite phase's d33 with its plane clamped, in pm/V": {"LDA": 9.16, "methods_agree_on_the_sign": "only one method"}, "the wurtzite phase's thickness coupling kt², in %": {"LDA": 8.5, "methods_agree_on_the_sign": "only one method"}, "the wurtzite phase's C33, in GPa": {"LDA": -80, "methods_agree_on_the_sign": "only one method"}}, "r²SCAN+rVV10_structure_of_the_wurtzite_phase": {"cell_A": [[9.836, 0.0, 0.0], [0.0, 11.357, 0.0], [0.0, 0.0, 9.949]], "fractional_positions": {"Zn": "0.9994 0.0007 0.0021; 0.1717 0.2496 0.0004; 0.0021 0.1663 0.2493; 0.0016 0.9955 0.4994; 0.1650 0.2539 0.5016; 0.0067 0.1656 0.7585; 0.1747 0.4165 0.7460; 0.1660 0.9152 0.2545; 0.1669 0.9176 0.7487; 0.3325 0.1677 0.2587; 0.5023 0.4176 0.2539; 0.4997 0.2500 0.5038; 0.3347 0.5014 0.0061; 0.4967 0.7512 0.0023; 0.5018 0.9187 0.2521; 0.4971 0.7488 0.5005; 0.4989 0.9148 0.7531; 0.8317 0.2558 0.0082; 0.6686 0.1680 0.2525; 0.6656 0.9957 0.5064; 0.8344 0.2374 0.4998; 0.6652 0.1674 0.7585; 0.6688 0.4960 0.0080; 0.8318 0.9174 0.2557; 0.6579 0.5074 0.4995; 0.8395 0.7437 0.5122; 0.6668 0.6724 0.7563; 0.8370 0.9166 0.7480", "Mg": "0.1661 0.4165 0.2536; 0.9944 0.4987 0.9608; 0.1612 0.7493 0.9638; 0.1533 0.7429 0.5162; 0.3316 0.0009 0.0030; 0.4989 0.2516 0.0050; 0.3319 0.9956 0.5024; 0.3362 0.1665 0.7494; 0.5000 0.4190 0.7554; 0.3327 0.6702 0.2535; 0.3275 0.4990 0.4983; 0.3344 0.6654 0.7492; 0.6684 0.0011 0.9994; 0.8418 0.4209 0.2888; 0.8333 0.7515 0.9796; 0.6657 0.6682 0.2470", "Ti": "0.9992 0.6692 0.2175; 0.8382 0.4182 0.7107", "O": "0.9992 0.9984 0.2020; 0.1679 0.2499 0.1987; 0.0014 0.1626 0.4492; 0.1737 0.4109 0.4449; 0.0005 0.0041 0.6983; 0.1688 0.2490 0.7026; 0.9978 0.1703 0.9561; 0.1696 0.4169 0.9517; 0.9962 0.5044 0.2007; 0.1648 0.7481 0.1884; 0.9954 0.6899 0.4024; 0.1672 0.9097 0.4522; 0.9936 0.4875 0.7383; 0.1723 0.7526 0.7136; 0.9972 0.6639 0.0033; 0.1658 0.9206 0.9505; 0.3321 0.0001 0.2018; 0.5000 0.2505 0.2021; 0.3345 0.1629 0.4570; 0.4991 0.4173 0.4540; 0.3359 0.0014 0.6993; 0.5030 0.2536 0.7044; 0.3372 0.1660 0.9472; 0.5008 0.4171 0.9521; 0.3346 0.5029 0.2054; 0.4990 0.7511 0.2019; 0.3260 0.6680 0.4517; 0.4997 0.9156 0.4503; 0.3378 0.5003 0.6962; 0.5004 0.7488 0.6993; 0.3342 0.6657 0.9477; 0.4999 0.9182 0.9526; 0.6684 0.0016 0.1974; 0.8359 0.2599 0.2097; 0.6649 0.1631 0.4520; 0.8246 0.4113 0.4951; 0.6663 0.0031 0.7055; 0.8371 0.2519 0.7054; 0.6670 0.1692 0.9563; 0.8219 0.4124 0.9207; 0.6773 0.4977 0.2094; 0.8328 0.7508 0.1890; 0.6680 0.6693 0.4449; 0.8317 0.9139 0.4524; 0.6706 0.5020 0.7050; 0.8285 0.7522 0.7059; 0.6644 0.6638 0.9571; 0.8335 0.9195 0.9485"}}, "notes_on_the_results": {"doubts": ["In r²SCAN+rVV10 the wurtzite cell would deform if it were wholly free, so its permittivity is only that of a held cell."]}, "run_times": ["one phase's search with PET-MAD, and its r²SCAN+rVV10 relaxations in our DFT code, 2 runs (94 atoms): 835 to 2,161 s each on 8 vCPUs (Intel Xeon).", "r²SCAN+rVV10 relaxations and responses to fields and strains, for 1 phase, in our DFT code (94 atoms): 4,818 s on 16 vCPUs (Intel Xeon).", "the phases relaxed again in r²SCAN, in our DFT code, with steps from PET-MAD (94 atoms): 68 s on 8 vCPUs (Intel Xeon).", "the phases relaxed again in PBEsol, in our DFT code, with steps from PET-MAD (94 atoms): 55 s on 8 vCPUs (Intel Xeon).", "the phases relaxed again in LDA, in our DFT code, with steps from PET-MAD (94 atoms): 35 s on 8 vCPUs (AMD EPYC).", "LDA relaxations and responses to fields and strains, for 1 phase, in our DFT code (94 atoms): 2,743 s on 16 vCPUs (AMD EPYC).", "HSE06 relaxations and responses to fields and strains, for 1 phase, in our DFT code (94 atoms): 236 s on one H100."]}